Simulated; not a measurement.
{"formula": "Sc5MgAs6", "space_group": "C2/m", "property": "electric field gradients and quadrupole couplings", "method": {"name": "r²SCAN", "program": "dft", "known_error": "In our tests on 74 crystals, 83 quadrupole couplings of various elements lay typically 10% from the measured ones, and within 25% four times in five, though small ones can be far off."}, "notes": ["The gradients are for atoms at rest. Vzz is the tensor's principal value of largest size. A coupling is the size of eQVzz/h, for the isotope's tabulated quadrupole moment Q (Stone, IAEA, INDC(NDS)-0833, 2021). A site's number counts its element's sites in the structure's order."], "caution": "Some of these results are doubtful; see the notes after them.", "values": {"sites": {"Sc1": {"Vzz_1e21_V_per_m2": -0.78, "asymmetry": 0.02, "isotope": "45Sc", "quadrupole_coupling_size_MHz": 4.16, "highest_NQR_line_MHz": 0.892}, "Sc2": {"Vzz_1e21_V_per_m2": 0.44, "asymmetry": 0.15, "isotope": "45Sc", "quadrupole_coupling_size_MHz": 2.33, "highest_NQR_line_MHz": 0.498}, "Sc3": {"Vzz_1e21_V_per_m2": -0.05, "asymmetry": 0.32, "isotope": "45Sc", "quadrupole_coupling_size_MHz": 0.241, "highest_NQR_line_MHz": 0.051}, "Mg": {"Vzz_1e21_V_per_m2": 0.05, "asymmetry": 0.05, "isotope": "25Mg", "quadrupole_coupling_size_MHz": 0.246, "highest_NQR_line_MHz": 0.074}, "As1": {"Vzz_1e21_V_per_m2": -0.8, "asymmetry": 0.15, "Vzz_axis": "along b", "isotope": "75As", "quadrupole_coupling_size_MHz": 6.04, "highest_NQR_line_MHz": 3.03}, "As2": {"Vzz_1e21_V_per_m2": 0.75, "asymmetry": 0.39, "Vzz_axis": "at 20° to its shortest bond (to Sc)", "isotope": "75As", "quadrupole_coupling_size_MHz": 5.62, "highest_NQR_line_MHz": 2.88}}}, "structure": {"cell": {"a": 6.718, "b": 11.649, "c": 6.719, "beta": 109.57}, "sites": [["Sc", "2a", 0, 0, 0], ["Sc", "4g", 0, 0.334, 0], ["Sc", "4h", 0, 0.1671, 0.5], ["Mg", "2d", 0, 0.5, 0.5], ["As", "4i", 0.2472, 0, 0.7523], ["As", "8j", 0.2477, 0.1683, 0.2489]], "relaxed_in": "r²SCAN", "starting_structure": "a calculated one from the Alexandria database"}, "ground_state": {"method": "r²SCAN", "program": "dft", "energy_above_hull_meV_per_atom": 57, "magnetic_order": "none"}, "notes_on_the_results": {"notes": ["At As1, a coarser mesh of k-points changes the gradient by 11%.", "At As2, a coarser mesh of k-points changes the gradient by 11%.", "By Löwdin's projections, As1's p orbital along the axis of Vzz holds 1.39 electrons, and the two across it 1.42 each on average; As2's p orbital along the axis of Vzz holds 1.44 electrons, and the two across it 1.40 each on average. These counts move charge from anions to cations, so they compare only between sites with like neighbours, and to about 0.03 electron. In our tests an imbalance of under 0.2 electron followed the gradient poorly.", "At Sc1, Sc2, Sc3 and Mg, a coarser mesh of k-points may change the gradient by up to a quarter, or by 0.04 × 10²¹ V/m² where it is small."]}, "run_times": {"this_property": ["r²SCAN single point with electric field gradients, 2 runs (12 atoms): 12 s (360 k-points) and 28 s (900 k-points) on 16 vCPUs (AMD EPYC).", "r²SCAN single point (12 atoms, 360 k-points): 21 s on 16 vCPUs (AMD EPYC).", "Together these used 16 vCPU-minutes."]}}